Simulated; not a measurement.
{"formula": "Ca6Au2P", "space_group": "P2_1/c", "property": "plasma frequency and Fermi velocity", "method": {"name": "r²SCAN", "program": "The DFT code and BoltzTraP2 26.3.1", "known_error": "In our tests on 28 metals, its plasma frequencies missed the measured ones by 13% in the median and were mostly too high, most of all in the magnets Fe and FeSn, at 1.7 and 2.6 times the measured."}, "notes": ["BoltzTraP2 interpolated the bands from 767 irreducible k-points. The sums over the Fermi surface are at 300 K, without spin–orbit coupling. The plasma frequency is Drude's, unscreened. All electrons are taken to have one mean free path λ, which isn't calculated. Correlations that make electrons heavier are left out."], "structure": {"cell": {"a": 7.033, "b": 7.739, "c": 12.335, "beta": 122.88}, "sites": [["Ca", "4e", 0.0969, 0.047, 0.2471], ["Ca", "4e", 0.2378, 0.6863, 0.0713], ["Ca", "4e", 0.3911, 0.1777, 0.065], ["Au", "4e", 0.3068, 0.1086, 0.76], ["P", "2a", 0, 0, 0]], "relaxed_in": "r²SCAN", "starting_structure": "a calculated one from the Alexandria database"}, "values": {"plasma_frequency_eV": 2.14, "rms_fermi_velocity_1e5_m_per_s": 3.6, "resistivity_times_mean_free_path_1e-16_ohm_m2": 41.1, "lowest_plasma_frequency_eV": 1.86, "highest_plasma_frequency_eV": 2.27, "resistivity_times_mean_free_path_along_best_axis_1e-16_ohm_m2": 36.8, "resistivity_times_mean_free_path_along_worst_axis_1e-16_ohm_m2": 52.7}, "ground_state": {"method": "r²SCAN", "program": "dft", "energy_above_hull_meV_per_atom": 83, "magnetic_order": "none"}, "notes_on_the_results": {"notes": ["The plasma frequency is 2.27 eV at 12° from c, 2.26 along b and 1.86 at 12° from the normal to the bc plane, with a root mean square of 2.14. On their own k-mesh, these sums have 0.42 states per eV and atom at the Fermi level.", "The resistivity times λ is 36.8 × 10⁻¹⁶ Ω m² at 16° from the normal to the ab plane, 37.3 along b and 52.7 at 16° from a, with a harmonic mean of 41.1."]}, "run_times": {"this_property": ["r²SCAN single point with band energies, 7 runs (18 atoms, 90 k-points): from 24 s (bands at 45 k-points) to 78 s (bands at 767 k-points) on 16 vCPUs, summing to 5.1 min.", "BoltzTraP2, band interpolation and Boltzmann transport, 4 runs (18 atoms, 9 bands): from 2 s (45 irreducible k-points) to 6 s (767 irreducible k-points) on 4 vCPUs (AMD EPYC), summing to 14 s.", "Together these used 82 vCPU-minutes."]}}